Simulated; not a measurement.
{"formula": "Si5H8Cl4", "space_group": "I-4", "property": "effective masses", "method": {"name": "r²SCAN+rVV10 without spin–orbit coupling or phonons, as the bare bands' conductivity masses, averaged over each edge's carriers at 300 K", "program": "The DFT code and BoltzTraP2 26.3.1", "known_error": "We have no test on crystals of molecules, whose masses depend strongly on the functional, and whose real carriers often hop as small polarons."}, "notes": ["A carrier's mass is the harmonic mean over directions.", "The distance to the next band is the least at one k-point, among the states within 0.1 eV of the edge.", "Coordinates of k are in the reciprocal axes of the conventional cell.", "The remaining notes are on the crystal's structure and ground state.", "In a crystal of molecules, the gap in r²SCAN+rVV10 was typically 35 to 45% narrower than by G₀W₀ in our tests."], "structure": {"cell": {"a": 9.075, "c": 6.914}, "sites": [["Si", "2a", 0, 0, 0], ["Si", "8g", 0.0681, 0.1945, 0.2051], ["H", "8g", 0.0094, 0.174, 0.4029], ["H", "8g", 0.0267, 0.3412, 0.1286], ["Cl", "8g", 0.193, 0.7033, 0.7636]], "relaxed_in": "r²SCAN+rVV10", "starting_structure": "a measured one from the Crystallography Open Database"}, "values": {"electron_mass_mₑ": 0.6, "electron_masses_by_direction_mₑ": {"in the ab plane": 0.62, "along c": 0.56}, "electron_density_of_states_mass_mₑ": 0.95, "effective_density_of_conduction_states_at_300_K_per_cm3": 2.3e+19, "conduction_bottom_at": "zone-boundary point k = (0.5, 0.5, 0)", "distance_to_the_next_conduction_band_eV": 0.81, "hole_mass_mₑ": 1.4, "hole_masses_by_direction_mₑ": {"in the ab plane": 1.1, "along c": 2.8}, "hole_density_of_states_mass_mₑ": 3.6, "effective_density_of_valence_states_at_300_K_per_cm3": 1.7e+20, "valence_top_at": "zone-boundary point k = (0.5, 0.5, 0)", "distance_to_the_next_valence_band_eV": 0.0}, "ground_state": {"method": "r²SCAN+rVV10", "program": "dft", "energy_above_hull_meV_per_atom": 32, "magnetic_order": "none"}, "run_times": {"this_property": ["r²SCAN+rVV10 single point with band energies, 6 runs (17 atoms, 32 k-points): from 6 s (bands at 32 k-points) to 18 s (bands at 320 k-points) on 16 vCPUs (AMD EPYC), summing to 69 s.", "BoltzTraP2, band interpolation and Boltzmann transport (17 atoms, 4 bands, 585 irreducible k-points): 15 s on 4 vCPUs (AMD EPYC).", "Together these used 19 vCPU-minutes."]}}